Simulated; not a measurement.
{"formula": "Pd6Ag2Sn", "space_group": "C2/m", "property": "Bader charges", "method": {"name": "r²SCAN, with Bader's analysis of the density", "program": "our DFT code", "known_error": "In our tests on over 100 crystals, our DFT code's and VASP's mean charges of an element differed by 0.01 e in the median, and by about 0.3 e at most, in perchlorates, where our DFT code's match a calculation with all the electrons."}, "notes": ["Sites are numbered by element in the order of the structure's list, and are given only where an element's atoms differ by 0.05 e or more.", "A Bader charge is not an oxidation state: in a salt it's usually smaller, and in an alloy it also counts how the atoms share the space.", "Our own script averages the atoms' charges, and gives any maximum of the density on a bond between two like atoms of a non-metal or metalloid to those atoms.", "Electrons between the atoms, as in an electride, count as an atom's unless the density has a maximum there.", "The values leave out spin–orbit coupling."], "values": {"mean_charges_e": {"Pd": -0.18, "Ag": 0.11, "Sn": 0.88}, "charges_of_unlike_sites_e": {"Pd1": -0.17, "Pd2": -0.25, "Pd3": -0.13}, "mean_basin_volumes_Å3": {"Pd": 16.2, "Ag": 15.7, "Sn": 15.4}}, "structure": {"cell": {"a": 7.527, "b": 4.661, "c": 8.255, "beta": 96.33}, "sites": [["Pd", "4i", 0.001, 0, 0.673], ["Pd", "4i", 0.3324, 0, 0.8953], ["Pd", "4i", 0.3328, 0, 0.2287], ["Ag", "4i", 0.3329, 0, 0.5602], ["Sn", "2a", 0, 0, 0]], "relaxed_in": "r²SCAN", "starting_structure": "a calculated one from the Alexandria database"}, "ground_state": {"method": "r²SCAN", "program": "our DFT code", "energy_above_hull_meV_per_atom": 30, "magnetic_order": "none"}, "run_times": {"this_property": ["Our DFT code, r²SCAN single point with Bader charges (9 atoms, 605 k-points): 19 s on 16 vCPUs (Intel Xeon)."]}}